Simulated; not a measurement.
{"formula": "Ba3MnUS6", "space_group": "R-3c", "property": "altermagnetism and spin splitting", "method": {"name": "r²SCAN+rVV10", "program": "dft", "known_error": "Its classing of a given order agreed with a second analysis for all 137 antiferromagnets in our tests, so it is as sure as the calculated order and structure."}, "notes": ["These values belong to the calculated collinear order, which may well not be the real one, and another order would have others.", "The values leave out spin–orbit coupling.", "The remaining notes are on the crystal's structure and ground state.", "A partly filled 5f shell has several states in r²SCAN, and a calculation can end in one that is up to 0.1 eV per atom above the lowest, with another gap and another ranking of the magnetic orders.", "The moments on uranium are the spins alone, without the orbital moment, which opposes the spin and is usually as large or larger. The real moments on uranium, and their order, may be quite different, or they may vanish.", "r²SCAN puts the filled 5f levels of uranium too high and the empty ones too low, so the real gap may be much wider than r²SCAN's.", "With spin–orbit coupling a gap in r²SCAN+rVV10 is usually too narrow, so it needn't be nearer the real one than the gap without.", "r²SCAN+rVV10 can choose the wrong magnetic order, or give one to a crystal that really has none."], "caution": "The crystal's structure or ground state is in some doubt; see the notes after the results.", "values": {"is_altermagnet": false, "largest_spin_moment_within_a_sphere_μB": 4.29, "best_other_order_less_best_altermagnet_meV_per_magnetic_atom": -17}, "structure": {"cell": {"a": 12.041, "c": 13.624}, "sites": [["Ba", "18e", 0.3802, 0, 0.25], ["Mn", "6b", 0, 0, 0], ["U", "6a", 0, 0, 0.25], ["S", "36f", 0.0258, 0.1805, 0.3825]], "relaxed_in": "r²SCAN+rVV10", "starting_structure": "a calculated one from the Materials Project"}, "ground_state": {"method": "r²SCAN+rVV10", "program": "dft", "energy_above_hull_meV_per_atom": 0, "magnetic_order": "antiferromagnetic", "kind_of_order_is_decided_in_this_method": false}, "notes_on_the_results": {"notes": ["In the calculated order, spins are opposed in all of the Mn–U pairs at 3.41 Å. The real crystal's pattern can be another.", "It isn't an altermagnet, since a translation takes one spin's atoms to the other's, which makes the two spins' bands the same at every k-point. Of the orders that were searched, the best altermagnet lies 17 meV per Mn or U atom higher. That compares the best order of each sort on the structure and k-points of the search's rougher runs, and so leaves out what each gains by relaxing.", "The remaining notes are on the crystal's structure and ground state.", "The magnetic order is undecided, since the states that were compared may fill their orbitals differently.", "The ground state's band edges weren't searched for again with spin–orbit coupling, so its gap with that may be too wide."]}}